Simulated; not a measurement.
{"formula": "Sr5Ag2Zn", "space_group": "I4/mcm", "property": "Bader charges", "method": {"name": "r²SCAN, with Bader's analysis of the density", "program": "our DFT code", "known_error": "In our tests on over 100 crystals, our DFT code's and VASP's mean charges of an element differed by 0.01 e in the median, and by about 0.3 e at most, in perchlorates, where our DFT code's match a calculation with all the electrons."}, "notes": ["A Bader charge is not an oxidation state: in a salt it's usually smaller, and in an alloy it also counts how the atoms share the space.", "Our own script averages the atoms' charges, and gives any maximum of the density on a bond between two like atoms of a non-metal or metalloid to those atoms."], "caution": "Some of these results are doubtful; see the notes after them.", "structure": {"cell": {"a": 8.498, "c": 15.936}, "sites": [["Sr", "4c", 0, 0, 0], ["Sr", "16l", 0.1706, 0.6706, 0.1437], ["Ag", "8h", 0.3807, 0.8807, 0], ["Zn", "4a", 0, 0, 0.25]], "relaxed_in": "r²SCAN", "starting_structure": "a calculated one from the Alexandria database"}, "values": {"mean_charges_e": null}, "ground_state": {"method": "r²SCAN", "program": "our DFT code", "energy_above_hull_meV_per_atom": 3, "magnetic_order": "ferrimagnetic", "kind_of_order_is_decided_in_this_method": false}, "notes_on_the_results": {"notes": ["A run for this analysis departs from the ground state's: a moment differs by 0.20 μB. So one of the two isn't converged, or they are in different states. For that reason its figures, which follow, don't count as the crystal's values.", "Bader charges, in e, as each element's mean: Sr +1.12, Ag −1.65 and Zn −2.28.", "The density has maxima away from the nuclei, whose 0.02 electrons per formula unit belong to no atom.", "The atoms' regions have mean volumes, in Å³, of: Sr 27.2, Ag 44.4 and Zn 62.7.", "The remaining notes are on the crystal's structure and ground state.", "The magnetic order is undecided, since a rougher run with opposed spins, which are slight within the atomic spheres, ended near or below parallel spins and wasn't followed up. DFT often gives a metal weak moments that the real one lacks, so this one's may not be real."]}, "run_times": {"this_property": ["Our DFT code, r²SCAN single point with Bader charges, 2 runs (16 atoms, 144 k-points, spin-polarised): 55 to 69 s each on 16 vCPUs (AMD EPYC)."]}}